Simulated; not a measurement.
{"formula": "BiScO4", "space_group": "Cmmm", "property": "band gap under pressure", "method": {"name": "r²SCAN, from cells of slightly less and more volume with the shape and atoms relaxed, at 0 K", "program": "dft", "known_error": "In our tests of r²SCAN on nine mostly stiff crystals without moments, the gap's dE/d ln V was on average 1.0 eV from the measured one and its dE/dP 7 meV per GPa, though a soft crystal's error per GPa can be many times that."}, "notes": ["The remaining notes are on the crystal's structure and ground state.", "The ground state's two gaps alone don't show whether spin–orbit coupling has inverted the bands."], "caution": "Some of these results are doubtful; see the notes after them.", "structure": {"cell": {"a": 6.735, "b": 6.992, "c": 3.282}, "sites": [["Bi", "2a", 0, 0, 0], ["Sc", "2c", 0.5, 0, 0.5], ["O", "4g", 0.3059, 0, 0], ["O", "4j", 0, 0.1952, 0.5]], "relaxed_in": "r²SCAN", "starting_structure": "a calculated one from the Alexandria database"}, "values": {"gap_slope_with_pressure_meV_per_GPa": 35.3, "gap_slope_with_log_volume_eV": -5.72, "least_direct_gap_slope_with_log_volume_eV": -5.72, "hydrostatic_bulk_modulus_GPa": 162}, "ground_state": {"method": "r²SCAN", "program": "dft", "energy_above_hull_meV_per_atom": 22, "band_gap_eV": 0.74, "band_gap_with_spin_orbit_eV": 0.78, "magnetic_order": "none"}, "notes_on_the_results": {"notes": ["With 2% less and more volume (steps of 0.02 in ln V), and the shape and atoms relaxed, the pressure changes by +3.41 and −3.08 GPa, which is a bulk modulus of 162 GPa. Each 1% of volume changes a by 0.34%, b by 0.47% and c by 0.19%.", "The r²SCAN gap changes by +117 meV when squeezed and by −112 meV when stretched, so dE/d ln V is −5.72 eV and dE/dP is 35.3 meV per GPa.", "The gap stays direct, so the least direct gap has nearly the same slope.", "Spin–orbit coupling may invert the bands, and these values, which leave it out, could then be far off.", "The remaining notes are on the crystal's structure and ground state.", "At its size, the gap in r²SCAN is typically 20 to 40% too narrow, by our tests, and can be under half the real one."]}, "run_times": {"this_property": ["r²SCAN relaxation in a fixed cell, 6 runs (6 atoms, 512 k-points): from 8 s (1 step) to 14 s (3 steps) on 4 vCPUs (AMD EPYC), summing to 70 s.", "r²SCAN single point with band energies, 3 runs (6 atoms, 300 k-points, bands at 59 k-points): 6 to 8 s each on 4 vCPUs (AMD EPYC), summing to 21 s.", "Together these used 6.1 vCPU-minutes."]}}